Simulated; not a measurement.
{"formula": "Zr3VZn8", "space_group": "R3m", "property": "plasma frequency and Fermi velocity", "method": {"name": "r²SCAN", "program": "The DFT code and BoltzTraP2 26.3.1", "known_error": "In our tests on 28 metals, its plasma frequencies missed the measured ones by 13% in the median and were mostly too high, most of all in the magnets Fe and FeSn, at 1.7 and 2.6 times the measured."}, "notes": ["BoltzTraP2 interpolated the bands from 826 irreducible k-points. The sums over the Fermi surface are at 300 K, without spin–orbit coupling. The plasma frequency is Drude's, unscreened. All electrons are taken to have one mean free path λ, which isn't calculated. Correlations that make electrons heavier are left out.", "These are the figures of the magnetic order that is given, and can change much with that order.", "The remaining notes are on the crystal's structure and ground state.", "r²SCAN can give a metal moments that are too large, or that the real one lacks, and can choose the wrong order."], "values": {"plasma_frequency_eV": 2.45, "rms_fermi_velocity_1e5_m_per_s": 3.25, "resistivity_times_mean_free_path_1e-16_ohm_m2": 28.8, "lowest_plasma_frequency_eV": 2.28, "highest_plasma_frequency_eV": 2.54, "resistivity_times_mean_free_path_along_best_axis_1e-16_ohm_m2": 26.7, "resistivity_times_mean_free_path_along_worst_axis_1e-16_ohm_m2": 34.5, "spin_polarisation_of_current_percent": -34}, "structure": {"cell": {"a": 5.123, "c": 25.245}, "sites": [["Zr", "3a", 0, 0, 0], ["Zr", "3a", 0, 0, 0.1274], ["Zr", "3a", 0, 0, 0.5059], ["V", "3a", 0, 0, 0.6286], ["Zn", "3a", 0, 0, 0.3152], ["Zn", "3a", 0, 0, 0.8151], ["Zn", "9b", 0.1671, 0.8329, 0.3978], ["Zn", "9b", 0.1669, 0.8331, 0.8988]], "relaxed_in": "r²SCAN", "starting_structure": "a calculated one, made by putting other elements into a structure from the Materials Project or the Crystallography Open Database and relaxing it with the learned potential PET-OMat"}, "ground_state": {"method": "r²SCAN", "program": "dft", "energy_above_hull_meV_per_atom": 3, "magnetic_order": "ferrimagnetic"}, "notes_on_the_results": {"notes": ["The plasma frequency is 2.54 eV in the ab plane and 2.28 along c, with a root mean square of 2.45.", "The resistivity times λ is 26.7 × 10⁻¹⁶ Ω m² in the ab plane and 34.5 along c, with a harmonic mean of 28.8.", "The mean plasma frequency is 1.41 eV for the majority spin and 2.01 eV for the minority spin, which add in squares. In these sums the two spins have 0.19 and 0.16 states per eV and atom, with root-mean-square velocities of 2.56 and 3.89 × 10⁵ m/s. With one relaxation time, the current's spin polarisation is 34%, in favour of the minority spin."]}, "run_times": {"this_property": ["r²SCAN single point with band energies, 7 runs (12 atoms, 500 k-points, spin-polarised): from 29 s (bands at 58 k-points) to 1.7 min (bands at 320 k-points) on 16 vCPUs (AMD EPYC), summing to 7.2 min.", "BoltzTraP2, band interpolation and Boltzmann transport, 4 runs (12 atoms, 13 bands): from 3 s (58 irreducible k-points) to 5 s (826 irreducible k-points) on 4 vCPUs (AMD EPYC), summing to 14 s.", "Together these used 1.9 vCPU-hours."]}}